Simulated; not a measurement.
{"formula": "Li2BiIO6", "space_group": "R-3", "property": "relaxed structure and formation energy", "method": {"name": "r²SCAN", "program": "dft", "known_error": "On oxides and halides in our tests, it missed measured formation enthalpies by 0.07 eV per atom and volumes by 1% on average. Its competing phases and elements may have used any of our builds. Put on one zero, their energies agreed within 0.13 meV per atom in nine of ten, but about one magnetic run in fifty ended in another state."}, "notes": ["A learned potential took the relaxation's first steps, and DFT finished it. No distortion of lower symmetry was looked for, except any that an order of spins or orbitals brings, so the crystal may be unstable against one.", "The values with spin–orbit coupling rest on a further run, with no atom moved. All the others leave it out. In our tests on four compounds of Pb, formation energies lay 0.12 eV per atom below measured enthalpies on average without the coupling, and 0.03 below with it.", "The hull is built from a list of measured and predicted phases of these elements, in the same method. Most of those were relaxed by a learned potential and then loosely by DFT, which in a few left the potential's cell as it was.", "Without spin–orbit coupling, which lowers free atoms of Tl, Pb, Bi and Po, the cohesive energy is too high.", "The formation energy is relative to bcc Li, rhombohedral Bi, solid I₂ and O₂ molecules.", "Our list of phases has no other structure of this formula, so none was compared.", "With spin–orbit coupling a gap in r²SCAN is usually too narrow, so it needn't be nearer the real one than the gap without."], "values": {"formation_energy_eV_per_atom": -1.212, "energy_above_hull_meV_per_atom": 13, "cohesive_energy_eV_per_atom": 3.59, "band_gap_eV": 2.43, "gap_is_direct": false, "least_direct_gap_eV": 2.8, "density_g_per_cm3": 6.1, "volume_Å3_per_atom": 12.13, "magnetic_order": "none", "formation_energy_with_spin_orbit_eV_per_atom": -1.148, "band_gap_with_spin_orbit_eV": 2.24, "least_direct_gap_with_spin_orbit_eV": 2.63, "dimensions_of_bonding": 3, "is_polar": false, "nearest_neighbours_Å": {"I–O": 1.88, "Li–O": 1.95, "Bi–O": 2.36}, "neighbours": {"Li": "6 O (3 at 1.95 and 3 at 2.35 Å) [LiO₆ octahedron, uneven bonds, angles 75 to 111°]", "Bi": "6 O at 2.36 Å [BiO₆ octahedron, angles 82 to 98°]", "I": "6 O at 1.88 Å [IO₆ octahedron]", "O": "1 I at 1.88 Å, 2 Li at 1.95 and 2.35 Å and 1 Bi at 2.36 Å"}, "shortest_distances_of_other_pairs_Å": {"Li–Bi": 3.07, "Li–Li": 3.14}, "lowest_mixture_of_other_formulas": [{"formula": "Li5IO6", "space_group": "P3_112", "share_of_atoms": 0.48, "formation_energy_eV_per_atom": -1.684, "structure_is_from": "the Materials Project"}, {"formula": "BiO(IO3)", "space_group": "Pca2_1", "share_of_atoms": 0.36, "formation_energy_eV_per_atom": -0.788, "structure_is_from": "the Materials Project"}, {"formula": "BiO2", "space_group": "C2/c", "share_of_atoms": 0.12, "formation_energy_eV_per_atom": -1.1, "structure_is_from": "the Materials Project"}, {"formula": "O2", "space_group": "C2/m", "share_of_atoms": 0.04, "formation_energy_eV_per_atom": -0.028, "structure_is_from": "the Materials Project"}], "energy_above_that_mixture_meV_per_atom": 13}, "structure": {"cell": {"a": 5.187, "c": 15.623}, "sites": [["Li", "6c", 0, 0, 0.1965], ["Bi", "3a", 0, 0, 0], ["I", "3b", 0, 0, 0.5], ["O", "18f", 0.0105, 0.3056, 0.5679]], "relaxed_in": "r²SCAN", "before_relaxation": {"source": "a calculated one from the Alexandria database", "space_group": "R-3", "cell": {"a": 5.268, "c": 15.719}, "sites": [["Li", "6c", 0, 0, 0.1961], ["Bi", "3a", 0, 0, 0], ["I", "3b", 0, 0, 0.5], ["O", "18f", 0.0138, 0.3073, 0.5681]]}}, "notes_on_the_results": {"notes": ["Through its 6 O, Li shares a face with 1 Bi, edges with 3 Li and 3 I, and corners with 3 Bi. Through its 6 O, Bi shares faces with 2 Li, and corners with 6 Li and 6 I. Through its 6 O, I shares edges with 6 Li, and corners with 6 Bi.", "No moments survive from a start with parallel spins.", "The band gap is indirect, from the zone-boundary point k = (0, 0.5, 1) to the zone-boundary point k = (0.5, 0, 0.5). The least direct gap lies at the zone-boundary point k = (0, 0, 1.5). Here k is in the reciprocal axes of the conventional cell.", "Without spin–orbit coupling, a wide gap in r²SCAN of an oxide of Bi is typically within about 10% of the measured edge of absorption."]}, "run_times": {"relaxation_and_ground_state": ["The learned potential PET-MAD, first guess at the structure, which DFT may not use (10 atoms): 12 s on 4 vCPUs (AMD EPYC).", "r²SCAN single point, 3 runs (10 atoms): from 5 s (4×4×4 k-mesh) to 10 s (7×7×7 k-mesh) on 4 vCPUs, summing to 23 s.", "r²SCAN relaxation (10 atoms, 81 k-points, 6 steps): 8 s on 4 vCPUs (Intel Xeon).", "r²SCAN single point with band energies, 3 runs (10 atoms, 81 k-points): from 9 s (bands at 15 k-points) to 11 s (bands at 39 k-points) on 4 vCPUs (Intel Xeon), summing to 31 s.", "r²SCAN+SOC single point with band energies (10 atoms, 4×4×4 k-mesh, bands at 9 k-points): 10 s on 4 vCPUs (AMD EPYC).", "r²SCAN+SOC single point with band energies (10 atoms, 4×4×4 k-mesh, with a search for the band edges over many further k-points): 7 s on 16 vCPUs (Intel Xeon).", "Together these used 7.5 vCPU-minutes."]}}